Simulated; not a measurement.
{"what": "The least recoil energy that knocks Cu off a surface, as in sputtering and in the ion step of plasma atomic layer etching", "surface": "bare Cu(111), then modified (added Cl: 12 in the cell, or 18.2 per nm²)", "kick": "It's given to the Cu atom, along the outward normal.", "series": "Other records change the material, its ending, the modifier, its coverage, the kicked atoms or the angle.", "method": "Born–Oppenheimer molecular dynamics in plane-wave PAW DFT, with r²SCAN in VASP, a cutoff of 400 eV and no dipole correction. It has a shifted 2×2 mesh, Gaussian smearing of 0.2 eV, whose free energy it follows, and the PAW files Cl and Cu.", "search": "The kicked atoms are given one common velocity, and the rest start still, at 0 K. Velocity Verlet moves them on VASP's forces, with no thermostat and a time step that keeps each move under about 0.1 Å. As bonds stretch, the electrons are solved again from spin-polarised starts, and a lower state is taken. A trial near the threshold then goes back to about where that state became the lower. The energy that it still gains is added to the outward motion of the kicked atoms and their ligands. A trial ends once the leading atom has turned back, or has come clear, with whatever it carries, by 2.5 Å more than the covalent radii's sum and at least 4 Å, or by 0.8 Å less once it's over the whole slab and pulled by under 0.2 eV/Å. One that does neither in 1.6 ps or 700 steps, or that nears the slab's next image, counts as not leaving. One that is clear counts as leaving if it has energy to spare. That is its kinetic energy along the normal, less the binding that remains and the numerical drift of the total energy, of which a hot molecule, or one with atoms that weren't kicked, is charged only its rise's share. The binding comes from the slab and the fragment calculated apart, each neutral and as it stands. Kicks are tried until one that takes it off and one that doesn't lie within 6%. That assumes that a stronger kick never does less, which can fail where the atom runs into others or can take them with it.", "limits": "This is one site and one direction, and counts only the first flight. What leaves is taken to be neutral, and the electrons stay in their lowest state that was found. Their total spin is free to change, which a real flight may be too quick for, and would then cost more. There are no vibrations, which would spread the threshold, and no spin–orbit coupling, which would lower it for a heavy open-shell atom. It isn't the ion energy at which sputtering begins, since an ion passes on only part of its energy, and that has to be turned outwards.", "check_against_measurements": "Three thresholds in r²SCAN were checked against electron-beam damage. A threshold's largest part is the energy to free an atom, which was checked by 24 elements' cohesive energies, without zero-point or spin–orbit terms. In r²SCAN those are a mean of 0.36 eV (6%) off, and the differences between elements 0.51 eV (25%), of which 94% have the right sign. The three thresholds meet the marks that were set beforehand, but those differences miss theirs, of 20%, so a comparison between elemental solids is rough. Cu's own cohesive energy is 3.86 eV, 10.7% over the measured one (Kittel, 2005). Its bonds to other elements weren't checked.", "slab": "Cu₆₀Cl₁₂, over 66 Å². The slab was cut from the bulk crystal, with 5 atomic layers. The lowest 2 are held at the bulk's places. The modified layer is the lowest, in r²SCAN+rVV10 in our DFT code, of those that learned potentials proposed after 19,410 trial structures. A plasma leaves a layer that is less ordered, and often thicker. Its lattice is r²SCAN+rVV10's, from our DFT code. Its free atoms were relaxed in r²SCAN in VASP, to a largest force of 0.03 eV/Å.", "threshold_in_r²SCAN": {"no_threshold": "The search was stopped unfinished, for want of computing time. A kick of 6.971 eV didn't take the Cu off."}, "the_kicked_atoms": {"about": "In r²SCAN, before the kick. Bonds are judged by distance, up to 1.25 times the covalent radii's sum, but none is counted between a compound's cations, and only one for an H on a non-metal. Bader's charges scatter by about 0.1 e between like atoms.", "kicked_mass_Da": 63.5, "depth_of_the_Cu_under_the_highest_atom_Å": 1.75, "bonds_to_the_rest_Å": {"Cu–Cu": [3.06], "Cu–Cl": [2.28, 2.32, 2.34, 2.36]}, "in_the_way": "Going straight, a kicked Cu would pass 1.96 Å from Cl 68. They're 2.32 Å apart at rest, and their covalent radii sum to 2.34. So it probably has to squeeze past, and the threshold may not be a measure of its bonds alone.", "Bader_charges_e": {"the_kicked_Cu": 0.79, "mean_of_the_atoms_that_hold_it": {"Cl": -0.54, "Cu": 0.62}}}, "frozen_removal_energy": {"about": "The energy to take the kicked atoms far away with every atom frozen, theirs and the slab's, as single points on the r²SCAN structure. The slab and the free atoms are each neutral, and each the lowest that a few starting spins led to. The other methods start from r²SCAN's electronic states, and only rVV10 has long-range dispersion. Nothing relaxes, so it's more than a desorption energy.", "eV": {"r²SCAN": 4.76, "r²SCAN+rVV10": 4.97, "PBEsol": 4.77, "RPBE": 3.47}, "the_methods": "agree that it costs energy", "spread_eV": 1.5, "spread_%_of_r²SCAN's": 31.5, "moments_in_r²SCAN_μB": {"free Cu": 1, "the slab that is left": 0.0}}, "trials_in_r²SCAN": [{"kick_eV": 6.971, "outcome": "CuCl comes clear, but would fall back", "after_fs": 673, "steps_calculated": 186, "highest_rise_Å": 9.1, "binding_that_remains_eV": 0.12, "spare_eV": -0.68, "drift_of_the_total_energy_%_of_the_kick": 15.1}], "tests_of_the_method": {"The frozen removal energy in r²SCAN on a shifted 4×4 mesh": {"eV": 4.75, "difference_eV": -0.02, "difference_%": -0.4}}, "structure": {"about": "In Å, with atoms counted from 0.", "cell": [[8.721, 0.0, 0.0], [-4.36, 7.553, 0.0], [0.0, 0.0, 27.5]], "symbols": ["Cu", "Cu", "Cu", "Cu", "Cu", "Cu", "Cu", "Cu", "Cu", "Cu", "Cu", "Cu", "Cu", "Cu", "Cu", "Cu", "Cu", "Cu", "Cu", "Cu", "Cu", "Cu", "Cu", "Cu", "Cu", "Cu", "Cu", "Cu", "Cu", "Cu", "Cu", "Cu", "Cu", "Cu", "Cu", "Cu", "Cu", "Cu", "Cu", "Cu", "Cu", "Cu", "Cu", "Cu", "Cu", "Cu", "Cu", "Cu", "Cu", "Cu", "Cu", "Cu", "Cu", "Cu", "Cu", "Cu", "Cu", "Cu", "Cu", "Cu", "Cl", "Cl", "Cl", "Cl", "Cl", "Cl", "Cl", "Cl", "Cl", "Cl", "Cl", "Cl"], "positions": [[-1.454, 2.518, 2.0], [-1.454, 5.035, 2.0], [-3.634, 6.294, 2.0], [0.727, 1.259, 2.0], [0.727, 3.776, 2.0], [2.907, 0.0, 2.0], [2.907, 2.518, 2.0], [2.907, 5.035, 2.0], [0.727, 6.294, 2.0], [5.087, 1.259, 2.0], [5.087, 3.776, 2.0], [7.267, 0.0, 2.0], [-0.727, 1.259, 4.056], [-0.727, 3.776, 4.056], [-2.907, 5.035, 4.056], [1.454, 0.0, 4.056], [1.454, 2.518, 4.056], [-0.727, 6.294, 4.056], [3.634, 1.259, 4.056], [3.634, 3.776, 4.056], [1.454, 5.035, 4.056], [5.814, 0.0, 4.056], [5.814, 2.518, 4.056], [3.634, 6.294, 4.056], [-0.008, 0.007, 6.132], [-0.003, 2.511, 6.185], [-2.169, 3.764, 6.132], [-2.169, 6.287, 6.158], [2.169, 1.253, 6.183], [-0.001, 5.026, 6.186], [4.359, -0.01, 6.174], [4.349, 2.494, 6.156], [2.161, 3.756, 6.132], [2.17, 6.295, 6.169], [6.539, 1.259, 6.183], [4.354, 5.025, 6.104], [-3.65, 6.268, 8.15], [0.709, 1.239, 8.334], [-1.459, 2.512, 8.34], [-1.488, 4.985, 8.244], [2.875, -0.009, 8.239], [0.727, 3.756, 8.342], [0.724, 6.229, 8.274], [5.097, 1.261, 8.249], [2.893, 2.526, 8.24], [2.903, 5.016, 8.173], [7.283, -0.01, 8.242], [5.078, 3.763, 8.165], [-3.904, 6.774, 15.136], [1.998, 1.261, 14.353], [-0.823, 1.255, 10.405], [-0.686, 3.849, 10.408], [-1.373, 6.444, 14.461], [1.5, 2.44, 10.391], [1.647, 4.98, 10.343], [6.62, 0.482, 14.033], [1.384, -0.242, 10.238], [1.99, 3.929, 14.166], [4.379, 5.02, 10.194], [5.683, 2.619, 10.31], [4.358, 0.004, 10.125], [0.661, 4.459, 12.47], [1.255, 0.974, 12.208], [3.629, 3.12, 11.375], [-1.337, -0.947, 11.313], [6.443, 5.35, 11.35], [6.76, 2.111, 12.332], [-2.678, 4.977, 15.242], [-4.668, 8.824, 15.274], [6.882, -1.558, 15.008], [2.817, 2.746, 15.78], [4.303, 0.38, 13.736]], "held_atoms": [0, 1, 2, 3, 4, 5, 6, 7, 8, 9, 10, 11, 12, 13, 14, 15, 16, 17, 18, 19, 20, 21, 22, 23], "kicked_atoms": [55], "direction_of_the_kick": [0, 0, 1], "moves_of_over_0.2_Å_by_the_end_of_the_trial_at_6.971_eV": {"Cu 48": [-1.66, -0.62, 2.78], "Cu 49": [0.6, 0.57, -0.61], "Cu 51": [0.04, -0.17, 0.13], "Cu 52": [-1.75, 2.17, 2.16], "Cu 54": [-0.17, -0.05, 0.18], "Cu 55": [3.02, -3.02, 8.79], "Cu 56": [0.22, 0.11, 0.09], "Cu 57": [-0.6, 0.82, 0.75], "Cu 59": [-0.15, -0.05, -0.18], "Cl 61": [-0.06, 0.65, 0.22], "Cl 63": [-0.12, 0.06, 0.36], "Cl 64": [0.12, -0.06, -0.18], "Cl 65": [-0.09, 0.03, -0.18], "Cl 66": [0.04, 0.05, -0.33], "Cl 67": [-1.87, 3.02, 3.07], "Cl 68": [-0.22, -3.74, 6.56], "Cl 69": [-1.4, -0.55, 1.94], "Cl 70": [0.02, 0.38, -0.31], "Cl 71": [-1.63, -0.28, 1.68]}}, "run_times": ["r²SCAN relaxation in VASP (72 atoms): 3,036 s on 32 vCPUs (AMD EPYC).", "single point in VASP (r²SCAN), 5 runs (70 to 72 atoms): 647 to 9,099 s each on 32 vCPUs (AMD EPYC, Intel Xeon).", "single points of a free atom or molecule in VASP, in several spin states (r²SCAN), 2 runs (1 to 2 atoms): 79 to 92 s each on 16 vCPUs (AMD EPYC).", "a leg of a r²SCAN trajectory in VASP, 15 runs (72 atoms): 4,679 to 12,475 s each on 32 vCPUs (AMD EPYC, Intel Xeon).", "single points in VASP (r²SCAN, r²SCAN+rVV10, PBEsol, RPBE), 2 runs (71 to 72 atoms): 612 to 639 s each on 32 vCPUs (AMD EPYC).", "single points of a free atom or molecule in VASP, in several spin states (r²SCAN, r²SCAN+rVV10, PBEsol, RPBE) (1 atoms): 105 s on 16 vCPUs (AMD EPYC).", "r²SCAN single point in VASP, with Bader's charges by critic2 (72 atoms): 422 s on 32 vCPUs (Intel Xeon)."]}